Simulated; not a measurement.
{"formula": "IrAl3", "space_group": "P6_3/mmc", "property": "Bader charges", "method": {"name": "r²SCAN, with Bader's analysis of the density", "program": "our DFT code", "known_error": "In our tests on over 100 crystals, our DFT code's and VASP's mean charges of an element differed by 0.01 e in the median, and by about 0.3 e at most, in perchlorates, where our DFT code's match a calculation with all the electrons."}, "notes": ["Sites are numbered by element in the order of the structure's list, and are given only where an element's atoms differ by 0.05 e or more.", "A Bader charge is not an oxidation state: in a salt it's usually smaller, and in an alloy it also counts how the atoms share the space.", "Our own script averages the atoms' charges, and gives any maximum of the density on a bond between two like atoms of a non-metal or metalloid to those atoms.", "Electrons between the atoms, as in an electride, count as an atom's unless the density has a maximum there.", "The values leave out spin–orbit coupling."], "structure": {"cell": {"a": 4.271, "c": 7.744}, "sites": [["Ir", "2c", "1/3", "2/3", 0.25], ["Al", "2b", 0, 0, 0.25], ["Al", "4f", "1/3", "2/3", 0.5798]], "relaxed_in": "r²SCAN", "starting_structure": "a calculated one from the Alexandria database"}, "values": {"mean_charges_e": {"Ir": -5.81, "Al": 1.94}, "charges_of_unlike_sites_e": {"Al1": 2.01, "Al2": 1.9}, "mean_basin_volumes_Å3": {"Ir": 41.4, "Al": 6.6}}, "ground_state": {"method": "r²SCAN", "program": "our DFT code", "energy_above_hull_meV_per_atom": 0, "magnetic_order": "none"}, "notes_on_the_results": {"notes": ["The remaining notes are on the crystal's structure and ground state.", "The crystal's relaxation began in space group Pnma with 16 atoms in the primitive cell, and ended within 0.03 Å of the higher symmetry of space group P6_3/mmc."]}, "run_times": {"this_property": ["Our DFT code, r²SCAN single point with Bader charges (8 atoms, 1,008 k-points): 23 s on 4 vCPUs (AMD EPYC)."]}}